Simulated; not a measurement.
{"formula": "Au3Sb", "space_group": "Cmcm", "property": "Bader charges", "method": {"name": "r²SCAN, with Bader's analysis of the density", "program": "our DFT code", "known_error": "In our tests on over 100 crystals, our DFT code's and VASP's mean charges of an element differed by 0.01 e in the median, and by about 0.3 e at most, in perchlorates, where our DFT code's match a calculation with all the electrons."}, "notes": ["A Bader charge is not an oxidation state: in a salt it's usually smaller, and in an alloy it also counts how the atoms share the space.", "Our own script averages the atoms' charges, and gives any maximum of the density on a bond between two like atoms of a non-metal or metalloid to those atoms.", "Electrons between the atoms, as in an electride, count as an atom's unless the density has a maximum there.", "The values leave out spin–orbit coupling."], "structure": {"cell": {"a": 6.927, "b": 9.891, "c": 4.629}, "sites": [["Au", "4c", 0, 0.1901, 0.25], ["Au", "8g", 0.2098, 0.9166, 0.25], ["Sb", "4c", 0, 0.6451, 0.25]], "relaxed_in": "r²SCAN", "starting_structure": "a calculated one from the Alexandria database"}, "values": {"mean_charges_e": {"Au": -0.21, "Sb": 0.62}, "mean_basin_volumes_Å3": {"Au": 19.6, "Sb": 20.4}}, "ground_state": {"method": "r²SCAN", "program": "our DFT code", "energy_above_hull_meV_per_atom": 116, "magnetic_order": "none"}, "notes_on_the_results": {"notes": ["The remaining notes are on the crystal's structure and ground state.", "Another structure of this formula, one from Alexandria in space group Pnma, lies 47 meV per atom below the crystal."]}, "run_times": {"this_property": ["Our DFT code, r²SCAN single point with Bader charges (8 atoms, 588 k-points): 58 s on 4 vCPUs (Intel Xeon)."]}}